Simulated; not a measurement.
{"formula": "Tl2V5O13", "space_group": "I4mm", "property": "refractive index and optical absorption", "method": {"name": "r²SCAN+U by independent particles, moved to HSE06's gap, without excitons, local fields, phonons or spin–orbit coupling", "program": "dft", "known_error": "We have no test on magnets, and in our tests on 54 other crystals with direct gaps over 1.2 eV, it missed the refractive index measured below the gap by 3% on average."}, "notes": ["In a magnet one shift for all transitions is crude, and those within an ion's own shell, which colour many such crystals, are missing. If p, d or f levels of Tl form a band edge, spin–orbit coupling mixes them, which can brighten a weak or forbidden transition, though not one that parity forbids, and can shrink the spread between polarisations.", "The onsets share the error of HSE06's gap. In our tests on seven magnetic oxides of Ti or V, HSE06's gap was 0.9 to 2.2 eV wider than the measured one.", "The remaining notes are on the crystal's structure and ground state.", "r²SCAN+U can choose the wrong magnetic order, or give one to a crystal that really has none.", "A U can give moments to a compound with one d electron that really has none, as it does the metal SrVO₃, and VO₂, whose ions really pair."], "caution": "Some of these results are doubtful; see the notes after them.", "values": {"refractive_index_at_long_wavelengths": 2.1, "electronic_permittivity": 4.41, "refractive_index_at_589_nm": 2.26, "refractive_index_at_589_nm_by_polarisation": {"across c": 2.25, "along c": 2.26}, "birefringence_at_long_wavelengths": 0.095, "birefringence_at_589_nm": 0.001, "abbe_number": null, "onset_of_direct_absorption_at_1_per_μm_eV": 2.59, "onset_above_band_gap_eV": 0.03, "onset_of_direct_absorption_at_10_per_μm_eV": 2.64, "direct_absorption_at_589_nm_per_μm": 0, "efficiency_of_an_ideal_solar_cell_0.5_μm_thick_by_direct_absorption_percent": 10.1}, "structure": {"cell": {"a": 7.782, "c": 10.732}, "sites": [["Tl", "4b", 0, 0.5, 0], ["V", "2a", 0, 0, 0.0905], ["V", "8c", 0.2222, 0.2222, 0.7508], ["O", "2a", 0, 0, 0.9411], ["O", "8c", 0.1685, 0.1685, 0.1397], ["O", "8c", 0.2158, 0.2158, 0.3863], ["O", "8d", 0.2719, 0, 0.7271]], "relaxed_in": "r²SCAN+U (U = 1 eV on V)", "starting_structure": "a calculated one from the Open Quantum Materials Database"}, "ground_state": {"method": "r²SCAN+U", "program": "dft", "energy_above_hull_meV_per_atom": 9, "magnetic_order": "antiferromagnetic"}, "notes_on_the_results": {"notes": ["Every transition is moved up by 1.13 eV, which makes the least direct gap 2.59 eV, as in HSE06. The band gap in HSE06 is 2.56 eV, and without phonons nothing is absorbed between the two.", "The transition across r²SCAN+U's least direct gap is forbidden or nearly so: its Kane energy 2|p|²/m is under 0.01 eV. The first transition at that point whose mean Kane energy is 1 eV or more lies 2.27 eV higher. But absorption is strong just above that gap, so the transition across the least direct gap doesn't describe the edge.", "Some polarisation reaches 1 per μm at 2.59 eV, and at 2.68 eV all of them do, a spread of 0.08 eV. By axis, it is first reached at 2.59 eV across c and 2.68 eV along c.", "Up to 10 eV, the mean ε₂, smoothed by 0.1 eV, has peaks of 3.2 at 2.8 eV, 0.74 at 3.4 eV, 6.3 at 6.0 eV and 7.1 at 8.5 eV.", "The mean index rises by 0.3720 from 656 to 486 nm, for an Abbe number of 3.4, which doesn't count, since the crystal absorbs at or near those wavelengths.", "Sunlight (AM1.5G) offers 5.5 mA/cm² above the band gap of 2.56 eV, of which a film 500 nm thick on a mirror, with no reflection at its front, absorbs 4.8. With only the radiative loss of a perfect absorber with that gap, a film's efficiency would be 10.1%.", "The order of its spins splits polarisations that the given structure makes alike, so the spread of the onsets is unsure, and the birefringence may owe something to that order."]}, "run_times": {"this_property": ["HSE06 single point with band energies (40 atoms, 16 k-points, bands at 4 k-points, spin-polarised): 1.8 min on 32 vCPUs (Intel Xeon).", "r²SCAN+U single point with independent-particle optics (40 atoms, 72 k-points, 36-point k-mesh for the optics, 351 bands, k·p interpolation between the k-points, spin-polarised): 3.6 min on 16 vCPUs (Intel Xeon).", "r²SCAN+U single point with independent-particle optics (40 atoms, 72 k-points, 1 k-point for the optics, 103 empty bands, spin-polarised): 4.4 min on 16 vCPUs (Intel Xeon).", "Together these used 3.1 vCPU-hours."]}}